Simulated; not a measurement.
{"formula": "Sr2CaYTe4", "space_group": "P2/m", "property": "plasma frequency and Fermi velocity", "method": {"name": "r²SCAN+rVV10", "program": "The DFT code and BoltzTraP2 26.3.1", "known_error": "In our tests on 28 metals, its plasma frequencies missed the measured ones by 13% in the median and were mostly too high, most of all in the magnets Fe and FeSn, at 1.7 and 2.6 times the measured."}, "notes": ["BoltzTraP2 interpolated the bands from 562 irreducible k-points. The sums over the Fermi surface are at 300 K, without spin–orbit coupling. The plasma frequency is Drude's, unscreened. All electrons are taken to have one mean free path λ, which isn't calculated. Correlations that make electrons heavier are left out."], "values": {"plasma_frequency_eV": 3.04, "rms_fermi_velocity_1e5_m_per_s": 6.43, "resistivity_times_mean_free_path_1e-16_ohm_m2": 34.9, "lowest_plasma_frequency_eV": 2.86, "highest_plasma_frequency_eV": 3.29, "resistivity_times_mean_free_path_along_best_axis_1e-16_ohm_m2": 31.1, "resistivity_times_mean_free_path_along_worst_axis_1e-16_ohm_m2": 39.6}, "structure": {"cell": {"a": 7.858, "b": 4.521, "c": 7.907, "beta": 109.23}, "sites": [["Sr", "1a", 0, 0, 0], ["Sr", "1e", 0.5, 0.5, 0], ["Ca", "1f", 0, 0.5, 0.5], ["Y", "1g", 0.5, 0, 0.5], ["Te", "2m", 0.2484, 0, 0.7341], ["Te", "2n", 0.2589, 0.5, 0.2674]], "relaxed_in": "r²SCAN+rVV10", "starting_structure": "a calculated one from the Alexandria database"}, "ground_state": {"method": "r²SCAN+rVV10", "program": "dft", "energy_above_hull_meV_per_atom": 28, "magnetic_order": "none"}, "notes_on_the_results": {"notes": ["The plasma frequency is 3.29 eV along b, 2.94 at 12° from [101] and 2.86 at 13° from [10−1], with a root mean square of 3.04. On their own k-mesh, these sums have 0.28 states per eV and atom at the Fermi level.", "The resistivity times λ is 31.1 × 10⁻¹⁶ Ω m² along b, 34.9 at 2° from [101] and 39.6 at 3° from [10−1], with a harmonic mean of 34.9."]}, "run_times": {"this_property": ["r²SCAN+rVV10 single point with band energies, 5 runs (8 atoms, 168 k-points): from 10 s (bands at 78 k-points) to 21 s (bands at 562 k-points) on 16 vCPUs (AMD EPYC), summing to 73 s.", "BoltzTraP2, band interpolation and Boltzmann transport, 3 runs (8 atoms, 2 bands): from 2 s (78 irreducible k-points) to 3 s (562 irreducible k-points) on 4 vCPUs (Intel Xeon), summing to 7 s.", "Together these used 20 vCPU-minutes."]}}